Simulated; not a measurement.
{"formula": "CaMg3", "space_group": "Fm-3m", "property": "Bader charges", "method": {"name": "r²SCAN, with Bader's analysis of the density", "program": "our DFT code", "known_error": "In our tests on over 100 crystals, our DFT code's and VASP's mean charges of an element differed by 0.01 e in the median, and by about 0.3 e at most, in perchlorates, where our DFT code's match a calculation with all the electrons."}, "notes": ["Sites are numbered by element in the order of the structure's list, and are given only where an element's atoms differ by 0.05 e or more.", "A Bader charge is not an oxidation state: in a salt it's usually smaller, and in an alloy it also counts how the atoms share the space.", "Our own script averages the atoms' charges, and gives any maximum of the density on a bond between two like atoms of a non-metal or metalloid to those atoms.", "Electrons between the atoms, as in an electride, count as an atom's unless the density has a maximum there."], "caution": "The crystal's structure or ground state is in some doubt; see the notes after the results.", "values": {"mean_charges_e": {"Ca": 1.17, "Mg": -0.39}, "charges_of_unlike_sites_e": {"Mg1": 0.42, "Mg2": -0.79}, "mean_basin_volumes_Å3": {"Ca": 16.9, "Mg": 29.0}}, "structure": {"cell": {"a": 7.462}, "sites": [["Ca", "4a", 0, 0, 0], ["Mg", "4b", 0.5, 0.5, 0.5], ["Mg", "8c", 0.25, 0.25, 0.25]], "relaxed_in": "r²SCAN", "starting_structure": "a calculated one from the Materials Project"}, "ground_state": {"method": "r²SCAN", "program": "our DFT code", "energy_above_hull_meV_per_atom": 44, "magnetic_order": "none"}, "notes_on_the_results": {"notes": ["The remaining notes are on the crystal's structure and ground state.", "The crystal's relaxation began in space group I4/mmm with 4 atoms in the primitive cell, and ended within 0.03 Å of the higher symmetry of space group Fm-3m.", "Learned potentials relaxed some other structures of this formula and put them higher, and DFT didn't calculate them, so one may still be lower."]}, "run_times": {"this_property": ["Our DFT code, r²SCAN single point with Bader charges (4 atoms, 2,025 k-points): 21 s on 4 vCPUs (Intel Xeon)."]}}